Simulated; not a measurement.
{"fragment": "Al(CH3)2Cl", "formula": "AlC2H6Cl", "covered_by": "F*, 12 in the cell, or 11.9 a nm²", "face": "RhAl(110)", "about": "Part of a network of reactions for the thermal atomic layer deposition of RhAl on itself. The slab was cut from the crystal at rev-vdW-DF2's lattice (a = 2.990 Å), and is 6.4 Å thick, with its lowest 50% of atoms held and Al and Rh outermost. In rev-vdW-DF2 it had the lowest surface energy of 8 endings of 5 low-index faces that aren't polar, each in its smallest cell, at chemical potentials midway between those of the film's equilibria with its two neighbouring solids. In rev-vdW-DF2's tests of this slab with Cl, CO and an adatom, a finer k-mesh than the energies' moved an energy of adsorption by up to 0.04 eV (2.3%), a wider cell (where the site was the same) by 0.009 eV (0.5%), and more held layers by 0.06 eV (3.7%), where the percentages are of those energies' mean size.", "method": "Plane-wave PAW DFT in our DFT code. rev-vdW-DF2 made the structures and vibrations, from starts that learned potentials proposed, and r²SCAN+rVV10, optB88-vdW and RPBE are single points on those structures. optB88-vdW is close kin to rev-vdW-DF2, so their agreement shows little. RPBE has no dispersion, so it binds large fragments too weakly, to the slab and to each other. A star marks what is adsorbed. Energies are electronic, with no zero-point energy unless they say so. PET-MAD ran with D3 dispersion. The slab is Al32Rh32, with its lowest 32 atoms held, in a cell of 1.01 nm² by 27.5 Å, with a dipole correction. Its k-mesh is 2×2 shifted for structures and 3×3 for energies, which are extrapolated from a Gaussian smearing of 0.2 eV. Each energy had a search for lower electronic states. rev-vdW-DF2's also tested for a magnet, and the other methods have spin only where it found one. In a bond or a structure the slab's atoms are marked (s) and the layer's (l), and z is from the slab's highest atom under the layer alone. Atoms count as bonded within 1.22 times the sum of their covalent radii plus 0.1 Å, and hollows of different stacking aren't told apart. Wavenumbers are with the slab held still, so by the reduced mass the stretch of a bond to one of its atoms is too low, by up to about half where that atom is much the lighter. The layer is held still too, so the stretch of a heavy atom's bond to one of its light atoms can be several times too low. The layer's copies are spectators, and whatever the equation names is added to them. Every structure has that same count, which stay whole on the slab but are arranged anew, and its energy is taken against the layer alone, as its own search arranged it, which needn't be the lowest way. What is added can squeeze the spectators into the rest of a small cell, which can cost more than on a wide face at this coverage. Only a metal atom that is added, bare or in a complex, may bond to spectators, and not if one of its ligands is their like. Any other bond to one counts as another species, and so as another step. Whether such a layer would form, or last at a process's temperature, isn't tested here.", "the_layer_alone_in_rev-vdW-DF2": {"copies_by_their_bonds": {"F to 2 Al": 6, "F to 1 Al and 1 Rh": 4, "F to 1 Al": 2}, "it_rebuilds_the_face": "It moves atoms of the slab by up to about 1.8 Å."}, "known_errors": ["Against 9 binding energies of H, O and small molecules on Ru, Rh and Ir, derived from measurements, the mean absolute error was 0.33 eV (29% of the mean size) in rev-vdW-DF2, 0.49 (43%) in r²SCAN+rVV10, 0.33 (29%) in optB88-vdW and 0.29 (25%) in RPBE. In rev-vdW-DF2, all of them were too strong. RPBE's error is mostly that of NH₃ and two alkanes, which it binds too weakly or not at all. In rev-vdW-DF2, 7 differences between them of over 0.2 eV (0.61 on average) were 25% off, and 100% had the right sign. So rev-vdW-DF2 missed our pass mark (0.2 eV and 25%, with differences under 50% off and 85% right in sign). Trends between faces are barely tested. No measured case had a halogen, a precursor or a large ligand, or was on Mo or a compound.", "In all 26 whole reactions that were checked against tabulated enthalpies (of metal halides, carbonyls and RuO₄), all four methods put the way from the gaseous precursor to the film too far uphill, by a mean 1.6 to 1.9 eV a molecule (47% to 57% of the mean size). Their spread doesn't show this error, and how it's shared among the steps is unknown.", "That check is of clean faces. Among spectators only two values were checked, water's binding among O on Ru and CO's barrier to burning among O on Rh (with 0.44 of a layer, against the measured 0.5), and the mean absolute error was 0.18 eV (20% of the mean size) in rev-vdW-DF2, 0.33 (37%) in r²SCAN+rVV10, 0.18 (21%) in optB88-vdW and 0.27 (30%) in RPBE. These are too few for a pass.", "A lower arrangement may exist. A fragment that is no step's reactant has seldom had such a start.", "Of 161 random states and tops on covered faces, a search twice as long from another seed found one lower by over 0.1 eV for 29 (18%), by 1.12 eV at most, and only a higher one for 25. It found one for 1 of the 2 that had none.", "In 14 random cases with no spin in the narrower cells, VASP's r²SCAN+rVV10 gave the saddles' heights over their two ends within 0.008 eV of this program's on average (1.0% of their mean size), and 0.04 eV at worst."], "search": "The learned potential PET-MAD relaxed 112 starts, and then 96 changes to the lowest. The starts brought the free molecule down onto the layer or into a hole in it, or took its poses from the clean face, so a lower form may lie behind a barrier. Some were set aside, as one of the slab's atoms left its site (22 starts); it broke up (13 starts). Another learned potential relaxed the lowest again. DFT relaxed 6 of the proposed structures. The given state is from one that was taken from the path of a step.", "reaction": "Al(CH3)2Cl(g) → Al(CH3)2Cl*", "its_energy_eV": {"covered": {"rev-vdW-DF2": -1.67, "r²SCAN+rVV10": -2.02, "optB88-vdW": -1.68, "RPBE": -0.08, "range": "1.94 eV, 142% of their mean size (0.35 eV without RPBE)", "signs": "agree"}, "clean": {"rev-vdW-DF2": -1.62, "r²SCAN+rVV10": -1.86, "optB88-vdW": -1.57, "RPBE": -0.56}}, "rise_from_the_clean_face_eV": {"rev-vdW-DF2": -0.05, "r²SCAN+rVV10": -0.16, "optB88-vdW": -0.11, "RPBE": 0.48, "range": "0.64 eV, 320% of their mean size (0.11 eV without RPBE)", "signs": "differ, but only by RPBE's"}, "in_rev-vdW-DF2": {"bonded": "Al to 1 Al and 1 Rh; C to 1 Rh; Cl to 1 Rh; Al to a spectator's F (×2)", "bonded_on_the_clean_face": "Al to 2 Al and 2 Rh; C to 1 Rh; Cl to 1 Al", "bonds_to_the_slab_Å": {"Al1–Rh(s)": [3.07], "Al1–Al(s)": [3.14], "C2–Rh(s)": [2.26], "Cl10–Rh(s)": [2.43]}, "own_bonds_Å": {"Al1–C2": 2.28, "Al1–C6": 1.94, "Al1–Cl10": 2.32}, "bader_charge_e": 0.74, "bader_charges_e": {"Al1": 2.4, "C2": -0.56, "C6": -0.7, "Cl10": -0.61}, "work_function_eV": {"the_layer_alone": 6.58, "with_it": 6.12}, "wavenumbers_cm-1": "24 100 136 143 151 164 234 258 272 315 325 350 364 579 647 683 691 729 1203 1217 1400 1406 1412 1439 2853 2935 2941 3008 3015 3020", "to_the_nearest_spectators_Å": ["Al1–F(l) 1.86", "Al1–F(l) 1.90", "H5–F(l) 2.19"], "structure_Å": "Al1 0.00 0.00 1.16; C2 1.40 1.69 0.56; H3 2.22 2.44 0.46; H4 1.90 1.05 1.31; H5 0.60 2.27 1.05; C6 -0.34 0.37 3.04; H7 -1.41 0.19 3.26; H8 -0.12 1.40 3.32; H9 0.25 -0.29 3.69; Cl10 -1.04 -2.02 0.71; Al(s) -1.47 0.81 -1.49; Rh(s) 1.15 0.89 -1.54; Rh(s) -0.77 -1.69 -1.68; F(l) -1.43 0.84 0.32; F(l) 1.58 -1.06 1.25; F(l) -0.88 3.38 -0.11"}, "notes": ["Al(CH3)2Cl* is bound differently on the clean face (Al to 2 Al and 2 Rh; C to 1 Rh; Cl to 1 Al), so the two faces' values are of unlike states."], "doubts": ["Some of these results are doubtful; see the notes after them."], "notes_on_the_results": {"doubts": ["Al(CH3)2Cl*, with the layer, moves an atom of the slab by about 2.02 Å, so it doesn't simply lie on the face as that was cut.", "In rev-vdW-DF2 4 of 6 starts of Al(CH3)2Cl* didn't stay as they were. The lowest of those moved an atom of the surface by 2.5 Å, 0.58 eV below the given state, which may be short-lived.", "On PET-MAD 15 of 112 starts of Al(CH3)2Cl* broke up, so it may split where it reaches the slab, as most of those starts put it in a ready hole in the layer. Its state is only the lowest that stayed whole."]}, "run_times": ["a search for a fragment's layers with the learned potential PET-MAD (84 atoms): 1,673 s on 16 vCPUs (AMD EPYC).", "anneals by molecular dynamics, and relaxations with a learned potential, and not DFT (76 atoms): 103 s on one shared H100.", "relaxations with a learned potential, and not DFT, 2 runs (76 to 86 atoms): 1 to 2 s each on one shared H100.", "rev-vdW-DF2 relaxation of a slab in our DFT code, 11 runs (76 to 86 atoms): 66 to 517 s each on 16 vCPUs (AMD EPYC, Intel Xeon).", "rev-vdW-DF2 single point on a slab in our DFT code, with a search for lower electronic states, 4 runs (76 to 86 atoms): 20 to 494 s each on 16 vCPUs (AMD EPYC, Intel Xeon).", "a search for a fragment's poses with the learned potential PET-MAD (74 atoms): 613 s on 16 vCPUs (AMD EPYC).", "a search for a fragment's poses among spectators with the learned potential PET-MAD (86 atoms): 806 s on 16 vCPUs (AMD EPYC).", "r²SCAN+rVV10 single point on a slab in our DFT code, with a search for lower electronic states, 2 runs (76 to 86 atoms): 138 to 294 s each on 16 vCPUs (Intel Xeon).", "optB88-vdW single point on a slab in our DFT code, with a search for lower electronic states, 2 runs (76 to 86 atoms): 119 to 136 s each on 16 vCPUs (AMD EPYC, Intel Xeon).", "RPBE single point on a slab in our DFT code, with a search for lower electronic states, 2 runs (76 to 86 atoms): 31 to 116 s each on 16 vCPUs (AMD EPYC, Intel Xeon).", "rev-vdW-DF2 force constants of an adsorbate by finite differences in our DFT code, 2 runs (86 atoms): 794 to 1,271 s each on 16 vCPUs (Intel Xeon)."]}